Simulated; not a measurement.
{"formula": "Ca8PtAu2", "space_group": "C2/m", "property": "electric field gradients and quadrupole couplings", "method": {"name": "r²SCAN", "program": "dft", "known_error": "These runs use's own PAW data, which differ from the ground state's."}, "notes": ["The gradients are for atoms at rest. Vzz is the tensor's principal value of largest size. A coupling is the size of eQVzz/h, for the isotope's tabulated quadrupole moment Q (Stone, IAEA, INDC(NDS)-0833, 2021). A site's number counts its element's sites in the structure's order.", "Spin–orbit coupling is left out, which can move the gradients at and beside Pt and Au. In our tests it moved some heavy elements' by next to nothing, and Bi's in Bi₂Se₃ by over half.", "We haven't compared a gradient at Pt with measurement, so the known error doesn't cover it."], "caution": "Some of these results are doubtful; see the notes after them.", "structure": {"cell": {"a": 12.69, "b": 9.12, "c": 6.844, "beta": 107.89}, "sites": [["Ca", "4i", 0.1331, 0, 0.7438], ["Ca", "4i", 0.4215, 0, 0.2215], ["Ca", "8j", 0.1473, 0.2031, 0.25], ["Pt", "2a", 0, 0, 0], ["Au", "4i", 0.3206, 0, 0.5652]], "relaxed_in": "r²SCAN", "starting_structure": "a calculated one from the Alexandria database"}, "values": {"sites": {"Ca1": {"Vzz_1e21_V_per_m2": -4.1, "asymmetry": 0.08, "isotope": "43Ca", "quadrupole_coupling_size_MHz": 4.04, "highest_NQR_line_MHz": 0.866}, "Ca2": {"Vzz_1e21_V_per_m2": 2.23, "asymmetry": 0.58, "isotope": "43Ca", "quadrupole_coupling_size_MHz": 2.2, "highest_NQR_line_MHz": 0.454}, "Ca3": {"Vzz_1e21_V_per_m2": 2.74, "asymmetry": 0.9, "isotope": "43Ca", "quadrupole_coupling_size_MHz": 2.7, "highest_NQR_line_MHz": 0.529}, "Pt": {"Vzz_1e21_V_per_m2": -7.68, "asymmetry": 0.95}, "Au": {"Vzz_1e21_V_per_m2": -13.9, "asymmetry": 0.54, "Vzz_axis": "at 68° to its shortest bond (to Ca)", "isotope": "197Au", "quadrupole_coupling_size_MHz": 184, "highest_NQR_line_MHz": 96.2}}}, "ground_state": {"method": "r²SCAN", "program": "dft", "energy_above_hull_meV_per_atom": 50, "magnetic_order": "none"}, "notes_on_the_results": {"notes": ["By Löwdin's projections in the DFT code, Au's d orbitals hold 9.68 electrons, and dxy + dx²−y² − (dxz + dyz)/2 − dz² is −0.01, with z along the axis of Vzz. These counts move charge from anions to cations, so they compare only between sites with like neighbours, and to about 0.03 electron. A positive imbalance makes Vzz more positive, but uneven p orbitals, which aren't counted, often outweigh it.", "The gradient at Pt is what is left of large parts that cancel.", "The gradient at Au is less sure than the known error says. Those of linear gold(I) were 11 to 38% too small, and those of square-planar gold(III) up to 1.9 mm/s off, most of all where the measured one is near zero.", "At Ca1, Ca2, Ca3 and Pt, a coarser mesh of k-points may change the gradient by up to a quarter, or by 0.04 × 10²¹ V/m² where it is small.", "Where the asymmetry is near 1, Vzz's sign and axis say little."]}, "run_times": {"this_property": ["r²SCAN single point with electric field gradients (11 atoms, 490 k-points): 2.3 min on 4 vCPUs (Intel Xeon).", "r²SCAN single point with electric field gradients on a coarser k-mesh as a check (11 atoms, 256 k-points): 68 s on 4 vCPUs (Intel Xeon).", "r²SCAN single point (11 atoms, 256 k-points): 19 s on 16 vCPUs (AMD EPYC).", "Together these used 19 vCPU-minutes."]}}